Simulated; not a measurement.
{"formula": "NaLi2IrCl6", "space_group": "R3", "property": "Mössbauer parameters", "of": {"nucleus": "193Ir"}, "method": {"name": "r²SCAN", "program": "dft", "known_error": "These runs use's own PAW data, which differ from the ground state's."}, "notes": ["Spin–orbit coupling is left out, which can move the gradients at and beside Ir. In our tests it moved some heavy elements' by next to nothing, and Bi's in Bi₂Se₃ by over half.", "The remaining notes are on the crystal's structure and ground state.", "In our tests on compounds of Rh, Ir, Pd, Pt or Au with oxygen or a halogen, the gap in r²SCAN was typically 30 to 50% narrower than HSE06's, which may itself be too wide.", "With spin–orbit coupling a gap in r²SCAN is usually too narrow, so it needn't be nearer the real one than the gap without."], "values": {"sites": {"Ir": {"isomer_shift_mm_per_s": -2.11, "quadrupole_splitting_mm_per_s": 0.05, "Vzz_1e21_V_per_m2": 0.35, "asymmetry": 0, "Vzz_axis": "along c"}}}, "structure": {"cell": {"a": 6.354, "c": 17.605}, "sites": [["Na", "3a", 0, 0, 0], ["Li", "3a", 0, 0, 0.1896], ["Li", "3a", 0, 0, 0.7046], ["Ir", "3a", 0, 0, 0.5123], ["Cl", "9b", 0.0251, 0.3514, 0.1042], ["Cl", "9b", 0.0499, 0.6883, 0.2594]], "relaxed_in": "r²SCAN", "starting_structure": "a calculated one from the Alexandria database"}, "ground_state": {"method": "r²SCAN", "program": "dft", "energy_above_hull_meV_per_atom": 36, "magnetic_order": "none"}, "notes_on_the_results": {"notes": ["The parameters are for atoms at rest. Velocities are for the γ ray of 73 keV. The splitting has the sign of eQVzz, for the ground level's tabulated quadrupole moment Q of +751 mb (Stone, IAEA, INDC(NDS)-0833, 2021).", "By Löwdin's projections in the DFT code, Ir's d orbitals hold 7.64 electrons, and dxy + dx²−y² − (dxz + dyz)/2 − dz² is +0.01, with z along the axis of Vzz. These counts move charge from anions to cations, so they compare only between sites with like neighbours, and to about 0.03 electron. A positive imbalance makes Vzz more positive, but uneven p orbitals, which aren't counted, often outweigh it.", "The isomer shift is against Ir metal, from the density at the nucleus by a straight line that is fitted to the measured shifts of 7 sites. So few sites make the known error itself unsure, and five of them are complex ions, which we calculated in salts of our own choice."]}, "run_times": {"this_property": ["r²SCAN single point with electric field gradients (10 atoms, 6×6×6 k-mesh): 17 s on 4 vCPUs (Intel Xeon).", "r²SCAN single point (10 atoms, 6×6×6 k-mesh): 30 s on 4 vCPUs (Intel Xeon).", "Together these used 3.1 vCPU-minutes."]}}